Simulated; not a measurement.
{"formula": "Rb2SmHoSe4", "space_group": "P2/m", "property": "Bader charges", "method": {"name": "r²SCAN+rVV10, with Bader's analysis of the density", "program": "our DFT code", "known_error": "In our tests on ten compounds of lanthanides with 4f in the core, our DFT code's charge on the lanthanide was 0.03 to 0.08 e higher than VASP's, and no other element's differed by more."}, "notes": ["A Bader charge is not an oxidation state: in a salt it's usually smaller, and in an alloy it also counts how the atoms share the space.", "Our own script averages the atoms' charges, and gives any maximum of the density on a bond between two like atoms of a non-metal or metalloid to those atoms.", "The remaining notes are on the crystal's structure and ground state.", "Sm and Ho are calculated as trivalent, with their 4f electrons held in the core, so those moments and levels are left out. Their PAW files are pslibrary's, regenerated with an added f projector that was set by agreement with VASP.", "Sm's empty 4f level may really lie below the conduction band, and narrow the gap.", "The gap in r²SCAN+rVV10 is usually too narrow, unless a real 4f level lies inside it."], "values": {"mean_charges_e": {"Rb": 0.79, "Sm": 1.88, "Ho": 1.91, "Se": -1.34}, "mean_basin_volumes_Å3": {"Rb": 28.1, "Sm": 18.7, "Ho": 16.3, "Se": 38.2}}, "structure": {"cell": {"a": 7.316, "b": 4.223, "c": 8.267, "beta": 107.14}, "sites": [["Rb", "1a", 0, 0, 0], ["Rb", "1e", 0.5, 0.5, 0], ["Sm", "1f", 0, 0.5, 0.5], ["Ho", "1g", 0.5, 0, 0.5], ["Se", "2m", 0.2391, 0, 0.7], ["Se", "2n", 0.273, 0.5, 0.3025]], "relaxed_in": "r²SCAN+rVV10", "starting_structure": "a calculated one from the Alexandria database"}, "ground_state": {"method": "r²SCAN+rVV10", "program": "our DFT code", "energy_above_hull_meV_per_atom": 3, "magnetic_order_without_4f_moments": "none"}, "run_times": {"this_property": ["Our DFT code, r²SCAN+rVV10 single point with Bader charges (8 atoms, 168 k-points): 39 s on 4 vCPUs (Intel Xeon)."]}}